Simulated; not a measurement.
{"formula": "SrMgGe2O6", "space_group": "C2/c", "property": "Seebeck coefficient against doping and temperature", "of": {"carriers": "electrons"}, "method": {"name": "Boltzmann equation at a constant relaxation time, on HSE06's bands with spin–orbit coupling, as our own script fitted them to its levels and r²SCAN's", "program": "The DFT code and BoltzTraP2 26.3.1", "known_error": "In our only tests with gaps over 1 eV in r²SCAN, on three oxides and TiCoSb, whose gaps reach 2.2 eV, it fell short of all 14 measured coefficients, typically by a third."}, "notes": ["BoltzTraP2 interpolated the bands from 237 k-points that symmetry leaves distinct, and misses further points near the edges by about 1 meV.", "Each mass is that of one parabolic band with as many electrons and the same conductivity or Seebeck coefficient.", "The values without an axis are for grains of all orientations side by side. In so low a symmetry the axes are the conductivity's principal ones, which are found anew at each doping and temperature.", "While one sign of carrier conducts, the coefficient depends on how the relaxation time changes with energy, and not on its length. The second set of values has scattering in proportion to the density of states, which in doped crystals missed measurements by more, nearly always falling short, and sometimes had the wrong sign.", "The highest power factor is sought among the dopings of 10¹⁷ to 10²¹ per cm³ that give the coefficient the carriers' own sign, and leave the Fermi level within 0.5 eV of the gap.", "Doping only moves the Fermi level in the static crystal's bands, which is crude at 10²¹ per cm³. Phonon drag and polarons are left out, and whether the crystal can be so doped or so heated isn't calculated.", "The remaining notes are on the crystal's structure and ground state.", "The gap in r²SCAN is typically 20 to 30% too narrow, by our tests."], "caution": "Some of these results are doubtful; see the notes after them.", "structure": {"cell": {"a": 10.225, "b": 9.265, "c": 5.49, "beta": 105.64}, "sites": [["Sr", "4e", 0, 0.1931, 0.25], ["Mg", "4e", 0, 0.5889, 0.25], ["Ge", "8f", 0.2191, 0.0969, 0.7906], ["O", "8f", 0.1065, 0.4176, 0.1294], ["O", "8f", 0.1426, 0.2599, 0.694], ["O", "8f", 0.1451, 0.0194, 0.0213]], "relaxed_in": "r²SCAN", "starting_structure": "a guess, made by putting other elements into another crystal's structure, and relaxing or resizing it with learned potentials"}, "values": {"net_doping_per_cm3": [1e+18, 1e+19, 1e+20, 1e+21], "seebeck_coefficient_microvolt_per_K": {"300 K": [-373, -185, -55, null], "600 K": [-463, -269, -103, null], "900 K": [-517, -321, -142, null]}, "seebeck_coefficient_with_scattering_by_density_of_states_microvolt_per_K": {"300 K": [-324, -144, -33, null], "600 K": [-414, -222, -68, null], "900 K": [-466, -271, -100, null]}, "seebeck_coefficient_by_axis_microvolt_per_K": {"best conducting": {"300 K": [-373, -186, -55, null], "600 K": [-464, -269, -104, null], "900 K": [-518, -322, -143, null]}, "second": {"300 K": [-373, -185, -55, null], "600 K": [-463, -268, -103, null], "900 K": [-516, -320, -142, null]}, "third": {"300 K": [-373, -185, -55, null], "600 K": [-463, -268, -103, null], "900 K": [-516, -320, -142, null]}}, "conductivity_over_relaxation_time_1e18_per_ohm_m_s": {"300 K": [0.071, 0.7, 6.6, null], "600 K": [0.069, 0.68, 6.5, null], "900 K": [0.066, 0.66, 6.3, null]}, "conductivity_over_relaxation_time_by_axis_1e18_per_ohm_m_s": {"best conducting": {"300 K": [0.076, 0.75, 7.1, null], "600 K": [0.074, 0.73, 7.0, null], "900 K": [0.072, 0.71, 6.9, null]}, "second": {"300 K": [0.069, 0.69, 6.4, null], "600 K": [0.067, 0.67, 6.3, null], "900 K": [0.065, 0.64, 6.2, null]}, "third": {"300 K": [0.067, 0.66, 6.2, null], "600 K": [0.065, 0.64, 6.1, null], "900 K": [0.063, 0.62, 6.0, null]}}, "fermi_level_above_the_conduction_band_bottom_eV": {"300 K": [-0.05, 0.03, 0.19, null], "600 K": [-0.15, -0.02, 0.18, null], "900 K": [-0.27, -0.09, 0.16, null]}, "conductivity_mass_in_electron_masses": {"300 K": [0.4, 0.4, 0.43, null], "600 K": [0.41, 0.41, 0.43, null], "900 K": [0.42, 0.43, 0.44, null]}, "seebeck_mass_in_electron_masses": {"300 K": [0.39, 0.39, 0.4, null], "600 K": [0.39, 0.4, 0.4, null], "900 K": [0.4, 0.4, 0.41, null]}, "highest_power_factor_over_relaxation_time_1e10_W_per_m_K2_s": {"300 K": 2.6, "600 K": 7.2, "900 K": 13}, "doping_at_that_power_factor_per_cm3": {"300 K": 2e+19, "600 K": 6e+19, "900 K": 1e+20}, "seebeck_coefficient_at_that_power_factor_microvolt_per_K": {"300 K": -131, "600 K": -136, "900 K": -135}, "gap_of_these_bands_eV": 5.21}, "ground_state": {"method": "r²SCAN", "program": "dft", "energy_above_hull_meV_per_atom": 0, "magnetic_order": "none"}, "notes_on_the_results": {"notes": ["The bands are r²SCAN's, corrected by a fit to HSE06's own levels at 38 k-points. Near the edges the fit misses a point that is left out of it by about 3 meV, on average.", "The bands have a gap of 5.21 eV, against a gap of 4.10 eV in r²SCAN with spin–orbit coupling.", "Within 0.3 eV of their bottom, the conduction bands have minima at Γ (one valley).", "A null Seebeck coefficient at one doping is where the Fermi level would lie over 0.5 eV beyond the gap, which wasn't calculated."]}, "run_times": {"this_property": ["r²SCAN+SOC single point with band energies, 6 runs (20 atoms, 40 k-points): from 13 s (bands at 8 k-points) to 42 s (bands at 76 k-points) on 16 vCPUs, summing to 2.8 min.", "Gaussian-process model of a hybrid's correction to the bands, 3 runs: 1 to 3 s each on 4 vCPUs (Intel Xeon), summing to 7 s.", "HSE06+SOC single point with band energies, 3 runs (20 atoms, 18 k-points, light settings): from 80 s (bands at 9 k-points) to 1.7 min (bands at 12 k-points) on 16 vCPUs (AMD EPYC), summing to 4.7 min.", "BoltzTraP2, band interpolation and Boltzmann transport (20 atoms, 13 bands, 237 irreducible k-points): 7 s on 4 vCPUs (Intel Xeon).", "BoltzTraP2, band interpolation and search for valleys (20 atoms, 13 bands, 237 irreducible k-points): 4 s on 4 vCPUs (Intel Xeon).", "Together these used 2.0 vCPU-hours."]}}